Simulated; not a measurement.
{"formula": "Bi2PdZrO6", "space_group": "C2", "property": "point defect", "of": {"defect": "Bi on Pd's site"}, "method": {"name": "HSE06 supercell at one k-point, with the atoms held where r²SCAN left them after a search in PBEsol, and corrected for its size", "program": "VASP 6.6.1, with our DFT code for the band gap and the permittivities, and pydefect 0.10.1 for the correction"}, "notes": ["Charges from +3 to +1 were calculated, in a supercell of 60 atoms whose images lie 10.0 Å apart. There, at one mean-value k-point, away from Γ, VASP relaxed ten defect structures with PBEsol, and then, with r²SCAN, the best at each charge that the defect held. A relaxation stops, often at its first step in the second functional, once it is predicted to gain under 4 meV more in the first or 8 meV in the second, and that gain is counted. One that runs out of steps may have up to 50 meV left. The size correction (after Kumagai and Oba) uses a static permittivity of 28 to 106 by axis.", "Only the nearest neighbours are listed, so longer bonds may be left out.", "In such a compound of Bi and Pd, HSE06's gap may be too wide as well as too narrow, and the levels' depths err with it.", "The remaining notes are on the crystal's structure and ground state.", "In our tests on compounds of Rh, Ir, Pd, Pt or Au with oxygen or a halogen, the gap in r²SCAN was typically 30 to 50% narrower than HSE06's, which may itself be too wide."], "caution": "Some of these results are doubtful; see the notes after them.", "values": {"host_band_gap_eV": 2.62, "stable_charges": null, "transition_levels": [{"charges": "+1/0", "above_valence_band_eV": null, "below_conduction_band_eV": null}]}, "structure": {"cell": {"a": 10.788, "b": 5.558, "c": 5.013, "beta": 109.64}, "sites": [["Bi", "4c", 0.2418, 0, 0.7317], ["Pd", "2a", 0, 0.9525, 0], ["Zr", "2b", 0, 0.4407, 0.5], ["O", "4c", 0.0864, 0.6979, 0.3004], ["O", "4c", 0.0894, 0.1953, 0.3003], ["O", "4c", 0.181, 0.3901, 0.813]], "relaxed_in": "r²SCAN", "starting_structure": "a calculated one from the Alexandria database"}, "ground_state": {"method": "r²SCAN", "program": "our DFT code", "energy_above_hull_meV_per_atom": 109, "magnetic_order": "none"}, "notes_on_the_results": {"notes": ["VASP then ran HSE06 on two of the defect's structures and on the perfect cell, with the atoms held. Those are the states that were stable in r²SCAN or might become so, and the hybrid hasn't tested any other charge. The valence-band top is the perfect cell's highest level, moved by r²SCAN's step from its k-point to the true top, and the gap of 2.6 eV is HSE06's by our DFT code. These values leave out spin–orbit coupling, which narrows the ground state's gap by 0.09 eV.", "The study in r²SCAN has these doubts. An electron traps itself beside it by 0.57 eV, and in the perfect crystal by 0.43 eV, so the defect hardly binds it, and the energy and levels at a charge of 0 aren't counted. The hybrid ran only on its structures, so a level beside a charge of 0 isn't settled here either.", "As the Fermi level rises through the gap, the defect's charge seems to go from +1 to 0. (+1/0) isn't settled, and came out 1.97 eV above the valence-band top and 0.65 eV below the conduction-band bottom. No negative state was found to be stable in the gap (but no starting structure put a second electron into the first one's distortion).", "Counting from the valence-band top, the study from r²SCAN's energies, in the same gap, has (+1/0) at 2.05 eV. That study's energy at a charge of 0 isn't plain r²SCAN's, whose self-interaction tends to spread a carrier. The trapped electron's energy is taken from its orbital, as calculated in the same structure without that carrier. Not all of that study's levels are settled.", "At a charge of +1, it has 4 O at 2.12 to 2.40 Å, where Pd had 4 O at 2.01 to 2.05 Å, and lies 0.7 Å off the site. At a charge of 0, with one unpaired electron and 75% of the atoms' spin on one Pd, it has 4 O at 2.11 to 2.39 Å, where Pd had 4 O at 2.01 to 2.05 Å, and lies 0.7 Å off the site.", "With self-interaction taken out, the study in r²SCAN traps an electron 0.57 eV from the conduction-band bottom, at a charge of 0. Methods can differ by half an eV or more on such a carrier, even on one structure.", "No run was made at a negative charge, since the search stops where PBEsol shows no level of the defect's own for more electrons, so such a state isn't ruled out."], "on_the_method": {"known_error": "This sort of defect wasn't checked systematically, but donors' levels deeper than 0.1 eV were 0.3 eV from measured ones on average, and anion vacancies' 0.5 eV."}}, "run_times": {"this_property": ["Our DFT code, r²SCAN single point (10 atoms, 72 k-points): 8 s on 4 vCPUs (Intel Xeon).", "Our DFT code, HSE06 single point with band energies (10 atoms, 135 k-points, bands at 6 k-points): 1.9 min on 16 vCPUs (AMD EPYC).", "Our DFT code, r²SCAN single point with band energies (10 atoms, 135 k-points, bands at 4 k-points): 17 s on 4 vCPUs (Intel Xeon).", "Our DFT code, r²SCAN DFPT Γ-point phonons, permittivity and Born charges with their ground state (10 atoms, 120 k-points, further k-points of its own for the field's response): 79 s on 16 vCPUs (AMD EPYC).", "Our DFT code, r²SCAN DFPT Γ-point phonons with their ground state (10 atoms, 480 k-points): 2.1 min on 16 vCPUs (Intel Xeon).", "pydefect, finite-size charge corrections, 19 runs: 2 to 3 s each on 4 vCPUs (AMD EPYC), summing to 51 s.", "Its runs, timed or not, include those on the perfect crystal, and the semilocal search for the defect's structures."]}}